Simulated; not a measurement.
{"formula": "CuCrIrO6", "space_group": "Cc", "property": "electric field gradients and quadrupole couplings", "method": {"name": "r²SCAN+U (U = 3 eV on Cu and 1 eV on Cr)", "program": "our DFT code", "known_error": "In our tests on 74 crystals, none a known magnet or with a U, 83 quadrupole couplings lay typically 10% from the measured ones, but small ones can be far off, and in four salts with nearly degenerate d orbitals Fe's Mössbauer splittings were mostly 1.6 to 3 times too large."}, "notes": ["The gradients are for atoms at rest. Vzz is the tensor's principal value of largest size. A coupling is the size of eQVzz/h, for the isotope's tabulated quadrupole moment Q (Stone, IAEA, INDC(NDS)-0833, 2021). A site's number counts its element's sites in the structure's order. The gradients are calculated with harder PAW data than usual, which can change the gradients at elements other than Ir by about a tenth.", "Spin–orbit coupling is left out, which can move the gradients at and beside Ir. In our tests it moved some heavy elements' by next to nothing, and Bi's in Bi₂Se₃ by over half.", "The gradient at Ir is less sure than the known error says. In our repeats of gradients over 0.3 × 10²¹ V/m² that passed our other checks, our DFT code's and VASP's sizes differed by over a quarter at 17 of 48 sites of Ni and 12 of 44 of Ir, against 4% of all others.", "The gradients are those of the magnetic state, whose order, uneven filling of the orbitals or slight distortion can give a site a gradient or an asymmetry that the structure's symmetry forbids. Where it makes a site's atoms differ, the largest is given. An NQR line leaves out the hyperfine field of that order, which would split it.", "The remaining notes are on the crystal's structure and ground state.", "A non-collinear magnetic order, of which none was calculated, may be lower.", "The magnetic orders were compared without spin–orbit coupling, which is strong on Ir, and can change which is lowest.", "r²SCAN+U can choose the wrong magnetic order, or give one to a crystal that really has none.", "Where Cu is beyond divalent, the gap and the moments can be false: r²SCAN with a U gave both to LaCuO₃, whose films are paramagnetic metals (Wang et al., arXiv:2504.07369, 2025).", "With a U, an order of the d orbitals can distort a crystal far more than it really does."], "caution": "Some of these results are doubtful; see the notes after them.", "values": {"sites": {"Cu": {"Vzz_1e21_V_per_m2": -17.8, "asymmetry": 0.27, "isotope": "63Cu", "quadrupole_coupling_size_MHz": 94.7, "highest_NQR_line_MHz": 47.9}, "Cr": {"Vzz_1e21_V_per_m2": -4.4, "asymmetry": 0.28, "isotope": "53Cr", "quadrupole_coupling_size_MHz": 16.0, "highest_NQR_line_MHz": 8.08}, "O1": {"Vzz_1e21_V_per_m2": -3.95, "asymmetry": 0.45, "isotope": "17O", "quadrupole_coupling_size_MHz": 2.44, "highest_NQR_line_MHz": 0.706}, "O2": {"Vzz_1e21_V_per_m2": -6.76, "asymmetry": 0.83, "isotope": "17O", "quadrupole_coupling_size_MHz": 4.19, "highest_NQR_line_MHz": 1.14}, "O3": {"Vzz_1e21_V_per_m2": -7.08, "asymmetry": 0.7, "isotope": "17O", "quadrupole_coupling_size_MHz": 4.38, "highest_NQR_line_MHz": 1.22}, "O4": {"Vzz_1e21_V_per_m2": -6.4, "asymmetry": 0.74, "isotope": "17O", "quadrupole_coupling_size_MHz": 3.96, "highest_NQR_line_MHz": 1.09}, "O5": {"Vzz_1e21_V_per_m2": 5.03, "asymmetry": 0.62, "isotope": "17O", "quadrupole_coupling_size_MHz": 3.12, "highest_NQR_line_MHz": 0.878}, "O6": {"Vzz_1e21_V_per_m2": 3.51, "asymmetry": 0.38, "isotope": "17O", "quadrupole_coupling_size_MHz": 2.17, "highest_NQR_line_MHz": 0.634}}}, "structure": {"cell": {"a": 5.152, "b": 8.352, "c": 8.811, "beta": 95.19}, "sites": [["Cu", "4a", 0, 0.0005, 0], ["Cr", "4a", 0.0001, 0.328, 0.7535], ["Ir", "4a", 0.4971, 0.1714, 0.7458], ["O", "4a", 0.1233, 0.4997, 0.1332], ["O", "4a", 0.1576, 0.1809, 0.6288], ["O", "4a", 0.1634, 0.1698, 0.1296], ["O", "4a", 0.3383, 0.3315, 0.867], ["O", "4a", 0.345, 0.3216, 0.3658], ["O", "4a", 0.3783, 0.0009, 0.8633]], "relaxed_in": "r²SCAN+U (U = 3 eV on Cu and 1 eV on Cr)", "starting_structure": "a calculated one from the Alexandria database"}, "ground_state": {"method": "r²SCAN+U", "program": "our DFT code", "energy_above_hull_meV_per_atom": 131, "magnetic_order": "antiferromagnetic"}, "notes_on_the_results": {"notes": ["By Löwdin's projections, Ir's d orbitals hold 6.66 electrons, and dxy + dx²−y² − (dxz + dyz)/2 − dz² is −0.07, with z along the axis of Vzz. These counts move charge from anions to cations, so they compare only between sites with like neighbours, and to about 0.03 electron. A positive imbalance makes Vzz more positive, but uneven p orbitals, which aren't counted, often outweigh it.", "Where the asymmetry is near 1, Vzz's sign and axis say little.", "The remaining notes are on the crystal's structure and ground state.", "The crystal's structure is within 0.1 Å of space group C2/c.", "The crystal's relaxation began in space group P-31c with 18 atoms in the primitive cell, and didn't keep that symmetry.", "The electrons with a U may settle in several states, and this is the lowest that a search found in this cell.", "The crystal has moments on Ir, which has no U, and in our tests on such compounds so narrow a gap in r²SCAN+U was typically a seventh of HSE06's."]}, "run_times": {"this_property": ["Our DFT code, r²SCAN+U single point with electric field gradients (18 atoms, 500 k-points, spin-polarised, 800 eV cutoff): 7.9 min on 16 vCPUs (AMD EPYC).", "Our DFT code, r²SCAN+U single point (18 atoms, 500 k-points, spin-polarised): 3.2 min on 16 vCPUs (AMD EPYC).", "Together these used 3.0 vCPU-hours."]}}